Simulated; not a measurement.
{"material": "amorphous SiO₂/largely crystalline HfO₂ with an oxide layer of 50% Po and 50% Th", "family": "dipole layers between amorphous silica and largely crystalline hafnia", "design": {"dopant": "Th", "codopant": "Po", "share": 50}, "added_cations_1e14_per_cm2": {"Po": 3.63, "Th": 3.63}, "method": "Learned potentials made this structure. NEP89 quenched the two films, and PET-MAD relaxed them, and then, with every mass set to 25 u, melted the middle of the stack at 5000 K, held it at 3200 K for 4.5 ps, cooled it to 1400 K in 9 ps and then to 100 K, and relaxed it. r²SCAN at 500 eV (PAW, Γ point, dipole correction) then relaxed it for up to 12 steps, towards 0.12 eV/Å. Atoms tagged 0 stayed where the potentials put them, and those tagged 2 moved as one body. The undoped stacks' and crystalline oxides' values were calculated beforehand in the DFT code, with the same PAW files. A threshold shift is the vacuum step of a blank, which is the same stack with a layer of HfO₂, less this stack's.", "check_against_measurements": "This method missed its check: for six elements, differences between mean shifts were 0.32 V off, where 0.25 was allowed and predicting no change gives 0.44. That supports a large change's direction, and not its size. The other quantities are unchecked. No measured shift was compared for Po. No measured shift was compared for Th.", "limits": "There is no silicon channel, gate metal or fixed charge, and the layer was put at the interface by hand. The potentials have no explicit long-range electrostatics. PET-MAD's energies favour large dipoles more than r²SCAN's do, so it probably exaggerates differences between layers. The slab's free faces can set its gap. The melt's height is fixed by an assumed volume for each oxide, which the added thickness mostly repeats.", "note": "This is one small glass. Its step scatters from glass to glass by 0.6 to 1.2 V, depending on the layer, so only the mean of many is a prediction. A state's shares are as the DFT code divides it among the atoms, and another division would give other shares.", "zero_of_the_shifts": "The blank only adds HfO₂ to HfO₂, which should shift nothing, yet its vacuum step lies 0.26 ± 0.05 V from that of the stack with no layer, for an unknown cause. So the zero of these shifts is unsure by about that much, and those from the blank were mostly more negative than the measured ones.", "threshold_shift_of_all_cells_V": {"mean": -0.834, "standard_error": 0.07, "cells": 127, "mean_from_the_stack_with_no_layer": -0.569}, "r2SCAN": {"vacuum_step_hafnia_less_silica_eV": -0.388, "slab_gap_eV": 3.428, "highest_filled_state_shares": {"Si": 0.0, "O": 0.95, "Hf": 0.05, "Po": 0.0, "Th": 0.0}, "lowest_empty_state_shares": {"Si": 0.04, "O": 0.49, "Hf": 0.01, "Po": 0.45, "Th": 0.02}, "threshold_shift_V": -1.587, "largest_force_left_eV_per_angstrom": 0.076, "dopants": {"Po": {"effective_coordination_number": 3.78, "oxygen_bond_angstrom": 2.089, "share_of_its_oxygens_on_Si": 0.33, "share_of_its_oxygens_on_Hf": 0.53}, "Th": {"effective_coordination_number": 5.91, "oxygen_bond_angstrom": 2.332, "share_of_its_oxygens_on_Si": 0.35, "share_of_its_oxygens_on_Hf": 0.65}}, "Si_O_Si_bridges": 40, "oxygens_on_one_Si": 16, "O_O_bonds": 0}, "structure_from_the_learned_potentials": {"cell_angstrom": [10.5, 10.5, 30.0], "elements": "Si Si O O O Si O Si Si O O Si O O Si O O O O O O Si O O Si Si Si Si O O O Si O O O O Si O Si O O O O O Si O O O Si O O Si O Si O O Si O O O Si O Si O O O O O Si O Si O O O O Hf O Hf O Hf O O Hf O Hf Hf O O Hf O O O Hf O Hf O Hf O O O Hf O Hf O Hf Hf O Hf O O O O O O O O O O O O Hf O O O O Hf Hf O O Hf O O O Hf Hf Hf O Hf O O Hf O O O O O O O Po O Th Th O O O O Po Th O O Th O O O Po O Po O", "tags": "011011000100011110110110101111011001110111111100100100111010000011000100212111112222122221121212211111221112212111212121221212121222212221112211111111111111111111111111", "positions_angstrom": [[5.265, 9.789, 6.337], [7.524, 5.784, 9.389], [7.522, 8.363, 12.246], [4.364, 3.748, 6.742], [8.628, 5.322, 10.493], [6.606, 3.499, 15.415], [2.082, 4.79, 7.392], [4.171, 7.804, 8.35], [0.012, 1.104, 7.064], [6.564, 6.77, 10.289], [4.382, 6.175, 8.07], [0.307, 8.926, 6.072], [2.952, 1.602, 7.547], [0.423, 8.95, 15.165], [0.125, 7.888, 10.824], [2.196, 6.467, 15.865], [8.952, 9.912, 13.846], [5.263, 8.869, 7.714], [0.123, 3.915, 11.477], [9.35, 8.266, 9.888], [6.665, 4.502, 8.862], [6.563, 7.069, 11.89], [1.793, 2.92, 9.295], [0.81, 10.486, 6.175], [4.659, 0.245, 16.826], [8.231, 9.89, 6.309], [9.915, 10.216, 15.214], [8.833, 8.403, 13.238], [6.056, 3.335, 13.905], [3.352, 9.546, 11.969], [0.596, 0.721, 8.562], [8.117, 5.702, 14.004], [3.998, 2.016, 13.033], [3.448, 6.298, 5.701], [4.139, 8.991, 5.411], [10.147, 8.079, 12.353], [2.847, 9.383, 10.495], [7.718, 2.265, 9.965], [2.056, 1.378, 8.88], [7.109, 5.795, 12.743], [0.571, 6.348, 10.599], [3.794, 8.253, 14.678], [5.705, 3.269, 11.208], [8.576, 7.231, 14.333], [10.202, 4.993, 10.373], [6.579, 0.702, 12.309], [1.498, 8.148, 5.281], [10.365, 4.466, 8.868], [10.207, 3.561, 13.007], [6.758, 9.815, 5.65], [2.825, 8.132, 7.492], [6.315, 3.115, 9.725], [8.307, 6.558, 8.162], [2.994, 7.885, 5.884], [3.843, 8.257, 9.846], [2.864, 0.361, 9.82], [4.942, 3.288, 12.673], [8.932, 0.849, 6.701], [1.326, 8.851, 10.444], [9.318, 9.075, 5.383], [3.603, 5.219, 6.962], [0.397, 2.699, 6.953], [4.455, 2.186, 7.348], [5.073, 0.924, 6.511], [9.074, 2.366, 12.898], [9.431, 4.84, 13.665], [5.297, 2.321, 8.747], [10.45, 8.149, 7.49], [1.056, 3.74, 8.062], [5.112, 7.495, 12.452], [9.045, 8.014, 8.32], [8.076, 9.159, 7.742], [2.163, 5.818, 24.659], [5.754, 7.065, 20.393], [9.158, 5.817, 24.656], [5.536, 8.512, 18.872], [5.072, 9.187, 16.98], [5.592, 2.86, 18.772], [8.97, 10.106, 16.53], [7.27, 0.437, 20.48], [9.152, 3.008, 24.715], [2.157, 0.567, 24.665], [0.409, 1.859, 24.293], [0.413, 0.605, 22.71], [2.115, 3.321, 19.23], [9.165, 9.696, 23.196], [9.163, 0.568, 24.667], [0.409, 3.332, 22.907], [3.91, 7.107, 24.291], [9.162, 10.385, 20.996], [5.587, 4.623, 21.143], [5.66, 8.257, 24.718], [7.29, 5.651, 20.591], [5.656, 0.567, 24.652], [2.28, 8.97, 15.842], [7.418, 0.6, 22.709], [2.161, 4.445, 23.188], [6.955, 4.495, 18.932], [4.047, 4.545, 18.962], [2.326, 7.076, 20.857], [2.139, 8.572, 19.47], [5.647, 9.851, 21.058], [9.156, 4.442, 23.19], [7.396, 5.854, 22.709], [0.515, 5.926, 20.588], [4.012, 5.934, 20.527], [1.052, 5.25, 18.638], [5.653, 4.447, 23.192], [2.163, 3.009, 24.716], [5.603, 1.12, 17.787], [2.16, 8.259, 24.717], [2.101, 9.94, 21.091], [3.755, 7.206, 18.782], [3.874, 9.708, 19.282], [7.415, 8.578, 22.906], [9.217, 4.955, 21.05], [5.656, 5.815, 24.67], [9.525, 6.679, 16.942], [3.898, 0.598, 22.704], [8.21, 6.776, 19.166], [5.661, 9.689, 23.188], [5.653, 3.007, 24.716], [6.13, 6.843, 17.463], [3.911, 8.574, 22.899], [4.73, 5.694, 14.818], [3.905, 1.858, 24.285], [3.893, 0.77, 20.574], [3.907, 3.322, 22.891], [2.187, 1.953, 20.848], [7.41, 7.107, 24.293], [0.413, 8.578, 22.896], [0.415, 5.855, 22.704], [7.403, 3.327, 22.897], [0.514, 0.807, 20.571], [0.413, 7.111, 24.287], [2.162, 9.695, 23.19], [3.915, 5.851, 22.707], [7.798, 5.698, 17.523], [4.881, 0.885, 15.333], [7.687, 2.4, 15.88], [7.406, 1.861, 24.287], [9.165, 8.257, 24.719], [0.6, 10.139, 19.009], [7.761, 1.919, 19.027], [1.014, 3.307, 13.874], [0.129, 7.736, 19.958], [3.671, 2.09, 18.948], [5.694, 1.853, 20.542], [9.105, 2.061, 17.481], [5.58, 3.786, 16.664], [2.398, 1.946, 15.049], [4.734, 10.185, 13.451], [9.211, 4.103, 17.421], [2.137, 4.58, 20.931], [2.522, 10.468, 14.302], [7.344, 9.474, 19.045], [8.324, 1.049, 11.532], [9.509, 8.65, 18.244], [2.156, 3.582, 16.971], [1.48, 8.305, 17.594], [4.174, 5.78, 16.968], [0.199, 1.119, 15.318], [2.981, 0.226, 16.828], [0.264, 2.378, 19.21], [3.566, 6.457, 13.439], [7.433, 5.03, 15.342], [0.625, 5.204, 16.595], [4.028, 4.616, 12.514]]}, "structure_after_r2SCAN": {"cell_angstrom": [10.5, 10.5, 30.0], "elements": "Si Si O O O Si O Si Si O O Si O O Si O O O O O O Si O O Si Si Si Si O O O Si O O O O Si O Si O O O O O Si O O O Si O O Si O Si O O Si O O O Si O Si O O O O O Si O Si O O O O Hf O Hf O Hf O O Hf O Hf Hf O O Hf O O O Hf O Hf O Hf O O O Hf O Hf O Hf Hf O Hf O O O O O O O O O O O O Hf O O O O Hf Hf O O Hf O O O Hf Hf Hf O Hf O O Hf O O O O O O O Po O Th Th O O O O Po Th O O Th O O O Po O Po O", "tags": "011011000100011110110110101111011001110111111100100100111010000011000100212111112222122221121212211111221112212111212121221212121222212221112211111111111111111111111111", "positions_angstrom": [[5.265, 9.789, 6.337], [7.502, 5.801, 9.382], [7.652, 8.523, 12.097], [4.364, 3.748, 6.742], [8.588, 5.318, 10.486], [6.565, 3.737, 15.364], [2.082, 4.79, 7.392], [4.171, 7.804, 8.35], [0.012, 1.104, 7.064], [6.568, 6.861, 10.23], [4.382, 6.175, 8.07], [0.307, 8.926, 6.072], [2.952, 1.602, 7.547], [0.352, 9.16, 15.15], [0.122, 7.902, 10.792], [2.214, 6.787, 15.756], [8.96, 10.103, 13.769], [5.263, 8.869, 7.714], [0.048, 3.868, 11.461], [9.325, 8.253, 9.885], [6.665, 4.502, 8.862], [6.604, 7.283, 11.81], [1.798, 2.919, 9.291], [0.81, 10.486, 6.175], [4.653, 0.451, 16.773], [8.231, 9.89, 6.309], [9.843, 10.421, 15.198], [8.898, 8.578, 13.169], [5.967, 3.555, 13.874], [3.109, 9.447, 12.004], [0.596, 0.721, 8.562], [8.088, 5.91, 13.938], [3.868, 2.276, 13.012], [3.448, 6.298, 5.701], [4.139, 8.991, 5.411], [10.246, 8.26, 12.324], [2.792, 9.357, 10.473], [7.654, 2.324, 10.056], [2.056, 1.378, 8.88], [7.068, 6.001, 12.694], [0.511, 6.336, 10.662], [3.808, 8.585, 14.628], [5.578, 3.414, 11.182], [8.574, 7.43, 14.264], [10.16, 4.98, 10.378], [6.503, 0.83, 12.333], [1.498, 8.148, 5.281], [10.365, 4.466, 8.868], [10.108, 3.694, 13.021], [6.758, 9.815, 5.65], [2.825, 8.132, 7.492], [6.268, 3.157, 9.749], [8.307, 6.558, 8.162], [2.994, 7.885, 5.884], [3.863, 8.284, 9.841], [2.858, 0.366, 9.84], [4.835, 3.538, 12.655], [8.932, 0.849, 6.701], [1.308, 8.792, 10.225], [9.318, 9.075, 5.383], [3.603, 5.219, 6.962], [0.397, 2.699, 6.953], [4.455, 2.186, 7.348], [5.073, 0.924, 6.511], [8.941, 2.528, 12.984], [9.391, 5.064, 13.539], [5.297, 2.321, 8.747], [10.45, 8.149, 7.49], [1.056, 3.74, 8.062], [5.194, 7.806, 12.383], [9.045, 8.014, 8.32], [8.076, 9.159, 7.742], [2.152, 6.119, 24.613], [5.755, 7.319, 20.346], [9.148, 6.119, 24.61], [5.517, 8.798, 18.892], [5.097, 9.413, 16.976], [5.565, 3.122, 18.71], [8.865, 10.328, 16.48], [7.256, 0.727, 20.437], [9.141, 3.31, 24.669], [2.147, 0.868, 24.619], [0.399, 2.16, 24.247], [0.403, 0.907, 22.664], [2.1, 3.594, 19.185], [9.154, 9.998, 23.15], [9.153, 0.87, 24.621], [0.398, 3.633, 22.861], [3.9, 7.409, 24.246], [9.153, 10.678, 20.935], [5.574, 4.896, 21.09], [5.649, 8.559, 24.673], [7.284, 5.898, 20.545], [5.645, 0.868, 24.606], [2.222, 9.178, 15.796], [7.408, 0.902, 22.663], [2.151, 4.746, 23.142], [6.974, 4.726, 18.882], [4.037, 4.816, 18.901], [2.32, 7.358, 20.816], [2.118, 8.839, 19.424], [5.634, 10.131, 20.999], [9.145, 4.744, 23.144], [7.386, 6.155, 22.664], [0.509, 6.212, 20.565], [4.002, 6.2, 20.484], [1.054, 5.552, 18.599], [5.643, 4.749, 23.146], [2.152, 3.311, 24.67], [5.565, 1.389, 17.707], [2.15, 8.561, 24.672], [2.073, 10.231, 21.029], [3.751, 7.48, 18.749], [3.853, 9.99, 19.246], [7.404, 8.879, 22.861], [9.216, 5.222, 21.009], [5.645, 6.117, 24.624], [9.494, 6.966, 16.89], [3.888, 0.9, 22.658], [8.21, 7.017, 19.122], [5.651, 9.99, 23.142], [5.642, 3.309, 24.67], [6.133, 7.067, 17.427], [3.901, 8.875, 22.853], [4.818, 6.074, 14.781], [3.895, 2.16, 24.24], [3.865, 1.056, 20.533], [3.897, 3.623, 22.845], [2.158, 2.247, 20.793], [7.399, 7.408, 24.248], [0.403, 8.879, 22.851], [0.404, 6.156, 22.659], [7.392, 3.629, 22.851], [0.496, 1.082, 20.51], [0.403, 7.413, 24.242], [2.152, 9.997, 23.144], [3.904, 6.152, 22.662], [7.796, 5.938, 17.481], [4.843, 1.064, 15.264], [7.641, 2.644, 15.845], [7.395, 2.162, 24.242], [9.155, 8.559, 24.673], [0.573, 10.418, 18.932], [7.761, 2.167, 18.957], [0.892, 3.505, 13.937], [0.124, 8.012, 19.924], [3.641, 2.357, 18.888], [5.669, 2.125, 20.473], [9.082, 2.318, 17.411], [5.542, 4.059, 16.602], [2.303, 2.185, 15.112], [4.529, 10.474, 13.352], [9.247, 4.355, 17.29], [2.128, 4.863, 20.88], [2.401, 10.726, 14.264], [7.334, 9.746, 19.022], [8.263, 1.17, 11.636], [9.453, 8.92, 18.251], [2.111, 3.878, 16.881], [1.458, 8.521, 17.552], [4.172, 6.09, 16.925], [0.127, 1.326, 15.36], [2.968, 0.415, 16.783], [0.254, 2.639, 19.106], [3.646, 6.8, 13.404], [7.425, 5.242, 15.278], [0.61, 5.549, 16.577], [3.971, 4.895, 12.533]]}, "run_times": ["melt and quench of 2 cells with the learned potential PET-MAD, 64 runs (168 atoms): 4,283 to 6,099 s each on 4 vCPUs (AMD EPYC).", "r²SCAN relaxation, 128 runs (168 atoms): 510 to 3,477 s each on 16 vCPUs (AMD EPYC, Intel Xeon).", "HSE06 single point, 4 runs (168 atoms): 760 to 1,526 s each on 16 vCPUs (AMD EPYC, Intel Xeon)."]}